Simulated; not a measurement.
{"formula": "Rb2CuVS4", "space_group": "Fddd", "property": "relaxed structure and ground state", "method": {"name": "PBE0", "program": "dft", "in_general": "The crystal is relaxed with density functional theory in a plane-wave PAW code, using PBE0, a hybrid functional with a quarter of exact exchange, with spin. DFT starts from a learned potential's guess (PET-MAD or PET-OMat) where that lies near the starting structure, and from the starting structure too where the guess goes far. A few collinear magnetic orders are tried wherever a moment survives, and the relaxation keeps the starting symmetry unless such an order lowers it. All this is at 0 K, for perfectly ordered crystals, without zero-point energy, spin–orbit coupling, a Hubbard U or long-range dispersion forces. Here r²SCAN relaxes each crystal first and searches its magnetic orders. PBE0 then relaxes it again on a coarser k-mesh, and its energy is corrected to the usual mesh by the change that r²SCAN shows between the two. In HSE06, where we tested it, that leaves an error of about 2 meV per atom in an insulator, and up to 20 in a metal. Where both functionals give a crystal no moments and a gap of over 0.15 eV, and r²SCAN shows that the coarser mesh displaces its structure, that is corrected in the same way."}, "values": {"volume_Å3_per_atom": 27.51, "density_g_per_cm3": 3.12, "band_gap_eV": 3.1, "least_direct_gap_eV": 3.35, "magnetic_order": "none"}, "structure": {"origin_choice": 2, "cell": {"a": 5.458, "b": 13.567, "c": 23.777}, "sites": [["Rb", "16g", 0.125, 0.125, 0.4472], ["Cu", "8a", 0.125, 0.125, 0.125], ["V", "8b", 0.125, 0.125, 0.625], ["S", "32h", 0.1007, 0.2827, 0.9271]], "relaxed_in": "PBE0", "starting_structure": "a measured one from the Crystallography Open Database", "before_relaxation": {"space_group": "Fddd", "origin_choice": 2, "cell": {"a": 5.448, "b": 13.31, "c": 23.431}, "sites": [["Rb", "16g", 0.125, 0.125, 0.4469], ["Cu", "8a", 0.125, 0.125, 0.125], ["V", "8b", 0.125, 0.125, 0.625], ["S", "32h", 0.105, 0.2802, 0.9284]]}}, "measured": ["Measured at 293 K: a = 5.448 Å, b = 13.310 Å and c = 23.431 Å (Rumpf et al., European Journal of Solid State and Inorganic Chemistry 34, 1187, 1997; COD 4030899). The relaxed volume is 3.6% larger. In the measured cell, the relaxed fractional coordinates put every atom within 0.06 Å of its measured place."], "notes_on_the_results": {"notes": ["Relaxed Rb₂CuVS₄: space group Fddd, 16 atoms in the primitive cell, 27.51 Å³ per atom, 3.12 g/cm³", "Neighbours: Rb has 8 S at 3.40 to 3.65 Å. Cu has 4 S at 2.31 Å and 2 V at 2.73 Å [CuS₄ tetrahedron, angles 99 to 115°]. V has 4 S at 2.15 Å and 2 Cu at 2.73 Å [VS₄ tetrahedron]. S has 1 V at 2.15 Å, 1 Cu at 2.31 Å (V–S–Cu 75°) and 4 Rb at 3.40 to 3.65 Å.", "Formation energy: −1.166 eV per atom, from bcc Rb (space group Im-3m), fcc Cu (space group Fm-3m), bcc V (space group Im-3m) and orthorhombic S₈ (space group Fddd).", "Magnetism: no moments.", "r²SCAN had relaxed the crystal to 26.89 Å³ per atom.", "Band gap (PBE0): 3.10 eV, indirect, from a point near k = (0.5, 0, 0) to Γ. The least direct gap is 3.35 eV, at a point near k = (0.46, 0, 0). On this structure r²SCAN's gap is 1.49 eV, and its least direct gap is 1.75 eV. Here k is in the reciprocal axes of the conventional cell."]}, "run_times": {"this_calculation": ["r²SCAN single point, 3 runs (16 atoms): from 7 s (24 k-points) to 17 s (120 k-points) on 4 vCPUs (AMD EPYC), summing to 37 s.", "r²SCAN single point (16 atoms, 160 k-points): 7 s on 16 vCPUs (AMD EPYC).", "r²SCAN relaxation (16 atoms, 20 k-points, 5 steps): 12 s on 4 vCPUs (AMD EPYC).", "PBE0 relaxation (16 atoms, 24 k-points, 5 steps): 78 s on 16 vCPUs (AMD EPYC).", "r²SCAN single point with band energies (16 atoms, 20 k-points, bands at 64 k-points): 10 s on 16 vCPUs (AMD EPYC).", "r²SCAN single point with band energies (16 atoms, 20 k-points, bands at 14 k-points): 9 s on 4 vCPUs (AMD EPYC).", "PBE0 single point with band energies (16 atoms, 40 k-points, bands at 2 k-points): 51 s on 32 vCPUs (Intel Xeon).", "Together these used 56 vCPU-minutes."]}}